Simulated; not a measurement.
{"formula": "LiGeSe2", "space_group": "P-1", "property": "point defect", "of": {"defect": "P on Se's site", "site": ["Se", "2i", 0.2945, 0.7849, 0.3965]}, "method": {"name": "r²SCAN supercell at one k-point, searched from several starting structures in PBEsol, corrected for its size, and set against HSE06's band edges", "program": "VASP 6.6.1, with our DFT code for the band edges and the permittivity, and pydefect 0.10.1 for the correction", "known_error": "Twenty-four acceptors' levels were 0.26 eV from measured ones on average, and mostly too deep, and localised holes were up to 0.8 eV too deep; formation energies were 0.5 eV off for Schottky and Frenkel pairs, nearly all in halides, and a like calculation of neutral oxygen vacancies was 0.8 eV off."}, "notes": ["Only the nearest neighbours are listed, so longer bonds may be left out.", "The remaining notes are on the crystal's structure and ground state.", "The gap in r²SCAN is typically 20 to 30% too narrow, by our tests."], "caution": "Some of these results are doubtful; see the notes after them.", "values": {"host_band_gap_eV": 2.06, "stable_charges": [0, -1], "further_charges_may_be_stable": true, "transition_levels": [{"charges": "0/-1", "above_valence_band_eV": 0.78, "below_conduction_band_eV": 1.29, "kind": "hole localised at the defect"}], "formation_energy_with_fermi_level_at_valence_band_top_eV": {"0": 1.09, "-1": 1.86}, "formation_energy_with_fermi_level_in_mid_gap_eV": 0.83, "growth_for_these_energies": {"favours_the_defect": "most", "chemical_potentials_from_elements_at_0_K_eV": {"P": -0.05, "Se": -0.49}, "in_equilibrium_with": ["elemental Ge", "solid Li₄GeSe₄ (structure by analogy)", "solid GePSe (structure by analogy)"]}, "unpaired_electrons": {"0": 1, "-1": 0}, "capture_of_a_carrier": {"charge_before": 0, "captures": "electron", "zero_phonon_line_eV": 1.29, "relaxation_energy_eV": 0.97, "mean_phonon_energy_meV": 24, "huang_rhys_factor": 41.3, "classical_barrier_to_nonradiative_capture_eV": 0.03, "emission_peak_if_radiative_eV": null, "emission_width_at_300_K_eV": null}}, "structure": {"cell": {"a": 6.873, "b": 8.739, "c": 10.722, "alpha": 74.21, "beta": 76.09, "gamma": 68.93}, "sites": [["Li", "1a", 0, 0, 0], ["Li", "1f", 0.5, 0, 0.5], ["Li", "2i", 0.0093, 0.3525, 0.6913], ["Li", "2i", 0.4697, 0.3136, 0.176], ["Ge", "2i", 0.0405, 0.0275, 0.2948], ["Ge", "2i", 0.0521, 0.742, 0.5962], ["Ge", "2i", 0.0674, 0.616, 0.947], ["Se", "2i", 0.231, 0.3289, 0.4197], ["Se", "2i", 0.2391, 0.1417, 0.0957], ["Se", "2i", 0.2438, 0.0181, 0.7482], ["Se", "2i", 0.2605, 0.6643, 0.0712], ["Se", "2i", 0.2735, 0.5305, 0.7441], ["Se", "2i", 0.2945, 0.7849, 0.3965]], "relaxed_in": "r²SCAN", "starting_structure": "a measured one from the Crystallography Open Database"}, "ground_state": {"method": "r²SCAN", "program": "our DFT code", "energy_above_hull_meV_per_atom": 0, "magnetic_order": "none"}, "notes_on_the_results": {"notes": ["Charges from +1 to −1 were calculated, in a supercell of 72 atoms whose images lie 11.8 Å apart. There, at one mean-value k-point, away from Γ, VASP relaxed eleven defect structures with PBEsol, and then, with r²SCAN, the best at each charge that the defect held. A relaxation stops, often at its first step in the second functional, once it is predicted to gain under 4 meV more in the first or 8 meV in the second, and that gain is counted. One that runs out of steps may have up to 50 meV left. The size correction (after Kumagai and Oba) uses a static permittivity of 11 to 22 by axis. Of three sites it is on the one that is lowest at a charge of −1, by 0.95 and 0.97 eV in PBEsol. Its other charges were started only there, and on another site its levels may differ. Of the six sites that Se has, only three were calculated.", "Aligned by the mean electrostatic potential, HSE06's valence-band top lies 0.30 eV below r²SCAN's, and its conduction-band bottom 0.20 eV above r²SCAN's, whose gap is 1.56 eV with the supercell's settings. Unless it is said below, a deep level stays put while those edges move, so its depth changes by that edge's shift.", "At the level (0/−1) the hole is localised on a pair of Se that were 3.83 Å apart. Its energy is taken from the orbital that it empties, in the distorted cell with that orbital filled, since r²SCAN would spread it out, and moves with the valence-band top from r²SCAN to HSE06.", "At a charge of −1, it has 2 Ge at 2.29 Å, where Se had 2 Ge at 2.40 Å. At a charge of +1, it has 2 Ge at 2.28 Å, where Se had 2 Ge at 2.40 Å. At a charge of 0 the defect has the localised hole. It is shared by two Se, which close from 3.83 to 3.17 Å and hold 44% and 40% of its orbital.", "At a charge of 0 the defect can capture an electron from the conduction-band bottom, which frees 1.29 eV. The atoms then move, by 5.9 amu^½ Å in mass-weighted distance, and give 0.97 eV to phonons, so the emission peaks at 0.31 eV. Of that relaxation, 0.19 eV is the correction for the cell's size, mostly for the ions' polarisation beyond it. The motion and its forces are only those within the cell. By the forces that set off that motion, the phonons' mean energy is 24 meV, and so the Huang–Rhys factor is 41. That makes the band 0.36 eV wide at half its height in the cold, and 0.55 eV at 300 K. The two states' parabolas cross 0.03 eV up, which is the classical barrier to capture without light. Any error in HSE06's gap passes into these energies. Stiff modes rule the phonons' mean energy, so the Huang–Rhys factor is a lower bound. By these energies so much of what the capture frees goes to phonons that it would hardly give light, so its peak and width are only for information. In our tests in GaN, this method's emission peaks were 0.15 to 0.9 eV too low.", "The energy at a charge of +1 turns on whether one of its orbitals shifts with a band edge from r²SCAN to HSE06, so neither that nor its levels are settled. By this method a hole also traps itself in the perfect crystal, by 0.41 eV, so no more than the rest of its depth binds it to the defect. Whether a charge more positive than 0 is stable isn't known, since that turns on an energy that this method can't give.", "These numbers aren't settled, and are only for information. With the Fermi level at the valence-band top, the formation energy came out at 1.02 eV at a charge of +1. Counted from the valence-band top, the runs put the level (+1/0) at 0.07 eV.", "With the Fermi level less than 0.20 eV below the conduction-band bottom its energy is below zero, so it would form until it had pushed the Fermi level back."]}, "run_times": {"this_property": ["Our DFT code, r²SCAN single point (24 atoms, 18 k-points): 18 s on 4 vCPUs (AMD EPYC).", "Our DFT code, HSE06 single point with band energies (24 atoms, 18 k-points, bands at 4 k-points): 3.5 min on 32 vCPUs (AMD EPYC).", "Our DFT code, r²SCAN single point with band energies (24 atoms, 48 k-points, bands at 4 k-points): 17 s on 16 vCPUs (AMD EPYC).", "Our DFT code, r²SCAN DFPT Γ-point phonons, permittivity and Born charges with their ground state (24 atoms, 30 k-points, further k-points of its own for the field's response): 5.2 min on 16 vCPUs (AMD EPYC).", "Our DFT code, r²SCAN DFPT Γ-point phonons with their ground state (24 atoms, 120 k-points): 8.8 min on 16 vCPUs (AMD EPYC).", "pydefect, finite-size charge corrections, 38 runs: 2 to 5 s each on 4 vCPUs (AMD EPYC), summing to 2.2 min.", "Its runs, timed or not, include those on the perfect crystal, and any on an element, but not those behind its hull of competing phases."]}}